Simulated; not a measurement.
{"formula": "NaGeSbO5", "space_group": "C2/c", "property": "orbital make-up of the electronic states", "method": {"name": "r²SCAN, with Löwdin's projections of the states", "program": "our DFT code", "known_error": "In our tests on 61 crystals, our DFT code and VASP agreed within 0.05 eV on a centre and 1 point on a share nine times in ten, but another choice of orbitals often changes a share by 10 to 60% of itself, and typically moves a centre by 0.1 eV, or by 0.3 for an early metal's d and 0.7 for a metal's p."}, "notes": ["Our DFT code projects the states on free atoms' orbitals, made orthogonal by Löwdin's method, and our own script averages over energy, so counts and shares are approximate.", "A shell's centre is the mean energy of the middle 80% of its filled states, over all its element's atoms, and its marks are the means around their 10% and 90% points. Its count includes its share of the bonds, so a formally empty shell has one too.", "What a shell has below the lowest energy that is counted, as in the 2s bands of N, O and F, is left out, so its count can be short.", "Energies are from the valence-band top, and states are counted down to −12 eV, or −17 for Ge 4s and Sb 5s. A shell may have gaps between its marks, so its centre is a mean and needn't be a level. Weight in a distant band can pull a mark far out, and the centre too.", "The shares of the highest filled and the lowest empty state are means over any states that are degenerate with them. Those within 0.3 eV can differ, since a flatter band nearby can outweigh that state.", "The rest of the states lies in shells that aren't named, such as most elements' outer s, or in no orbital, as between the atoms. At the lowest empty state it is so large that the named shells are a poor description. Most metals' empty p shells aren't projected on, so their neighbours' counts and shares take in part of that weight.", "These states are calculated without spin–orbit coupling, which would split Sb 5p.", "The remaining notes are on the crystal's structure and ground state.", "The gap in r²SCAN is typically 20 to 30% too narrow, by our tests."], "caution": "The crystal's structure or ground state is in some doubt; see the notes after the results.", "structure": {"cell": {"a": 6.742, "b": 8.904, "c": 7.248, "beta": 114.75}, "sites": [["Na", "4e", 0, 0.3331, 0.25], ["Ge", "4e", 0, 0.686, 0.25], ["Sb", "4a", 0, 0, 0], ["O", "4e", 0, 0.0785, 0.25], ["O", "8f", 0.1097, 0.2023, 0.6161], ["O", "8f", 0.192, 0.4368, 0.9213]], "relaxed_in": "r²SCAN", "starting_structure": "a measured one from the Crystallography Open Database"}, "values": {"filled_shells": {"Ge 4s": {"electrons_per_atom": 0.5, "centre_eV": -7.19, "lower_mark_eV": -9.1, "upper_mark_eV": -4.6}, "Ge 4p": {"electrons_per_atom": 1.0, "centre_eV": -3.98, "lower_mark_eV": -6.0, "upper_mark_eV": -2.0}, "Sb 5s": {"electrons_per_atom": 0.7, "centre_eV": -8.23, "lower_mark_eV": -9.4, "upper_mark_eV": -5.0}, "Sb 5p": {"electrons_per_atom": 1.1, "centre_eV": -4.76, "lower_mark_eV": -7.1, "upper_mark_eV": -2.4}, "O 2p": {"electrons_per_atom": 5.1, "centre_eV": -2.18, "lower_mark_eV": -5.9, "upper_mark_eV": -0.5}}, "shares_within_0.3_eV_of_the_valence_band_top_percent": {"O 2p": 98, "the rest": 2}, "shares_within_0.3_eV_of_the_conduction_band_bottom_percent": {"Sb 5s": 25, "O 2p": 24, "Ge 4s": 12, "Ge 4p": 1, "the rest": 38}, "shares_of_the_highest_filled_state_percent": {"O 2p": 99, "the rest": 1}, "shares_of_the_lowest_empty_state_percent": {"Sb 5s": 25, "O 2p": 21, "Ge 4s": 13, "the rest": 41}}, "ground_state": {"method": "r²SCAN", "program": "our DFT code", "energy_above_hull_meV_per_atom": 0, "magnetic_order": "none"}, "notes_on_the_results": {"notes": ["The remaining notes are on the crystal's structure and ground state.", "Learned potentials relaxed some other structures of this formula and put them higher, and DFT didn't calculate them, so one may still be lower."]}, "run_times": {"this_property": ["Our DFT code, r²SCAN single point with density of states (16 atoms, 100 k-points, 1,089-point k-mesh for the density of states): 27 s on 16 vCPUs (AMD EPYC)."]}}